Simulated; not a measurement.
{"formula": "Ag", "space_group": "Fm-3m", "property": "barrier to an atom's migration", "of": {"atom": "Ag", "mechanism": "vacancy", "path": "the easiest"}, "method": {"name": "r²SCAN in a supercell, on paths from nudged elastic bands in the learned potential PET-MAD", "program": "The DFT code, with UPET 0.3.1 and ASE 3.30 for the paths", "known_error": "For vacancies in eight pure metals in our tests, plain r²SCAN missed measured barriers by 0.12 eV on average."}, "notes": ["The barrier is the least energy, above the lowest form of one isolated vacancy, at which the hops that were found join into an endless path. The energy to make the vacancy, its binding to other defects, and zero-point motion are left out.", "The supercell has 64 atoms and repeats every 11.6 Å, with the crystal's lattice held. The vacancy is neutral, since the crystal is a metal.", "The potential's own values, the neighbours at the saddle and the size corrections come from structures that the learned potential PET-MAD relaxed and DFT didn't. The potential was trained on r²SCAN.", "Each energy has its own size correction, for the strain between the defect and its periodic copies, which the potential finds in a cell of 256 atoms.", "Fixed settings of the search for hops, unless a run says otherwise: BFGS relaxes the defect's forms to 0.015 eV/Å or for 150 steps, whichever comes first. A band starts with 5 to 9 images between its ends, and has springs of 1 eV/Å² and the improved tangent. FIRE moves it to 0.3 eV/Å or for 25 steps, and then, with its top image climbing and looser limits for the others, to 0.04 eV/Å or for 80 steps. A band that passes a resting place is split there. A top image that hasn't settled is then moved on its own, by BFGS. A hop is given up if its ends relax to other places, if over 0.12 eV/Å is left on its top image, or if an atom jumps over 2.2 Å between images. In a larger cell BFGS relaxes each form and saddle to 0.01 eV/Å or for 110 steps, with a saddle kept from moving along its band. Any band still running 120 minutes into the search is stopped, and so is any relaxation at 180 minutes.", "Fixed settings of DFT's correction of a hop: it takes up to 10 quasi-Newton steps, which start from the potential's force constants and move no atom over 0.2 Å. They end once the next is predicted to change the energy by under 0.02 eV, or 0.06 after the last that is allowed, and that change is added. A saddle whose first forces reach 0.15 eV/Å (rms) is also tested by a step off it."], "caution": "Some of these results are doubtful; see the notes after them.", "values": {"barrier_eV": 0.61, "path_crosses_the_crystal": "in all three directions", "hops_calculated_in_DFT": [{"between": "two Ag sites", "length_Å": 2.9, "direction": "along ⟨110⟩", "saddle_above_the_lowest_form_eV": 0.61}], "neighbours_of_the_moving_atom": {"at_the_limiting_saddle": "6 Ag at 2.69 to 3.14 Å", "nearest_other_atom_there": "Ag at 3.15 Å", "nearest_Ag_there_had_they_not_moved": "2.51 to 3.24 Å", "nearest_Ag_when_it_is_on_its_lattice_site": "12 at 2.90 Å"}, "size_correction_in_the_barrier_eV": 0.02, "by_the_learned_potential_alone": {"barrier_eV": 0.58, "energies_along_the_limiting_hop_without_size_correction_eV": [0.0, 0.16, 0.45, 0.57, 0.47, 0.18, 0.0], "limiting_hop_bows_by_Å": 0.0}}, "structure": {"cell": {"a": 4.105}, "sites": [["Ag", "4a", 0, 0, 0]], "relaxed_in": "r²SCAN", "starting_structure": "a measured one from the Crystallography Open Database"}, "ground_state": {"method": "r²SCAN", "program": "dft", "energy_above_hull_meV_per_atom": 0, "magnetic_order": "none"}, "notes_on_the_results": {"notes": ["For the vacancy and the saddle, DFT's energy is that of a structure which the potential relaxed and DFT didn't, since DFT's forces on it were already small.", "On the potential's vacancy and saddle, r²SCAN found forces of 0.02 eV/Å (rms), so small that the energy to be gained by relaxing was only estimated.", "In the supercell the potential has 0.57 eV for the saddle that limits its own easiest path, and on the same structures, with no atom moved, a second potential, PET-OMat, has 0.58 eV.", "The search follows a limited number of forms and hops, and can miss a lower path. Of 2 candidate hops, 1 was followed to a saddle."]}, "run_times": {"this_property": ["The learned potential PET-MAD, relaxations and nudged elastic bands for a vacancy's hops (63 atoms, at least 1 path, minima and saddles relaxed again with 255 atoms): 89 s on 16 vCPUs (AMD EPYC).", "The learned potential PET-MAD, finite-difference Hessian to precondition DFT's steps, 2 runs (63 atoms): 67 to 68 s each on 4 vCPUs (AMD EPYC).", "r²SCAN single point, 2 runs (63 atoms, 4×4×4 k-mesh): 2.3 to 10 min each on 16 vCPUs (Intel Xeon).", "Together these used 3.8 vCPU-hours."]}}